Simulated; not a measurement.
{"formula": "ZnSe", "space_group": "F-43m", "property": "a dopant's or impurity's charge states, levels and formation energy", "of": {"defect": "Ga on Zn's site"}, "series": ["Guests on Zn's site in ZnSe (F-43m)", "Ga on Zn's site in different crystals"], "results": {"r²SCAN": {"method": {"name": "r²SCAN supercell at one k-point, searched from several starting structures in PBEsol, corrected for its size, and set against HSE06's band edges, with the energies of the states that are stable or nearly so from a larger supercell of 128 atoms", "program": "VASP 6.6.1 for the supercells and the alignment of the band edges, and our DFT code for the host's permittivities, gap in HSE06 and competing phases, with our own scripts for the search, the relaxations and the size correction", "known_error": "As it's run here, 16 levels of single donors were 0.12 eV from measured ones on average, or 39% of their mean depth. It gave no value for 4 more, which may be the harder ones. The tests of the method as it's run here weren't blind: the calculation, and our rules for which values count, were refined after results on those cases had been seen, though nothing was fitted to them. With earlier builds and no larger supercell, a blind test missed our pass mark on 20 donors, whose depths were 0.15 eV from measured ones on average (75% of the mean depth). Formation energies were checked only for 8 interstitial 3d metals in Si, and were 0.43 eV (16%) from measured ones on average, and mostly too low.", "formation_energies": "They are VASP's, all lowered by 0.01 eV, which is our DFT code's difference from it on single points at a charge of +1, each with its own elements. That is because VASP's PAW files here are lighter."}, "values": {"host_band_gap_in_HSE06_eV": 2.42, "stable_charges": [1, 0], "further_charges_may_be_stable": true, "transition_levels": [{"charges": "+1/0", "above_valence_band_eV": null, "below_conduction_band_eV": null}], "formation_energy_with_fermi_level_at_valence_band_top_eV": {"+1": -1.15, "0": null, "-1": 3.81}, "formation_energy_with_fermi_level_in_mid_gap_eV": 0.06, "growth_for_these_energies": {"favours_the_defect": "most", "chemical_potentials_from_elements_at_0_K_eV": {"Ga": 0.0, "Zn": -0.32}, "in_equilibrium_with": ["solid GaSe from the Materials Project"]}, "unpaired_electrons": {"+1": 0, "0": 1}}, "bader_charges": {"method": "Bader's partition of r²SCAN's density in our DFT code, on VASP's structures and spins, in units of e. They are usually much smaller than formal charges.", "by_the_cell's_charge": {"+1": {"guest": 1.12, "atom_that_it_replaces": 0.84, "nearest_neighbours": [{"element": "Se", "count": 4, "mean_charge": -0.8, "in_the_perfect_crystal": -0.84}]}}}, "second_code": {"method": "Our DFT code repeated the stable states in r²SCAN as single points on VASP's structures and spins, with its own PAW files and its own energies of the elements. It then searched each for a lower electronic state, with the spin free and the atoms held. The structures, the band edges, any change in a larger supercell and any hydrogen-like estimate are taken from the first calculation, so those aren't checked. For a localised carrier only the closed shell at its structure was repeated, since its energy is taken from that.", "formation_energy_from_the_elements_in_mid_gap": {"VASP_eV": 0.39, "dft_eV": 0.38, "difference_as_percent": -1.3}, "search_by_charge": {"+1": "It found no state more than 0.05 eV lower."}}}, "HSE06": {"method": {"name": "HSE06 supercell at one k-point, with the atoms relaxed from where r²SCAN left them after a search in PBEsol, and corrected for its size, with r²SCAN's changes of energy in a larger supercell of 128 atoms", "program": "Our DFT code, after the semilocal runs in VASP 6.6.1, with our own scripts for the search, the relaxations and the size correction", "known_error": "As it's run here, 19 levels of single donors were 0.10 eV from measured ones on average, or 32% of their mean depth. It gave no value for 1 more, which may be the harder ones. The tests of the method as it's run here weren't blind: the calculation, and our rules for which values count, were refined after results on those cases had been seen, though nothing was fitted to them. With an earlier build of VASP, no larger supercell and the atoms held, a blind test missed our pass mark on 20 donors, whose depths were 0.13 eV from measured ones on average (59% of the mean depth)."}, "values": {"host_band_gap_eV": 2.42, "stable_charges": [1, 0], "further_charges_may_be_stable": true, "transition_levels": [{"charges": "+1/0", "rests_on": "a hydrogen-like model with r²SCAN's band mass", "above_valence_band_eV": 2.4, "below_conduction_band_eV": 0.02, "kind": "shallow donor"}]}}, "DD-RSH-CAM": {"method": {"name": "DD-RSH-CAM supercell at one k-point, with the atoms relaxed from where r²SCAN left them after a search in PBEsol, and corrected for its size, with r²SCAN's changes of energy in a larger supercell of 128 atoms", "program": "Our DFT code, after the semilocal runs in VASP 6.6.1, with our own scripts for the search, the relaxations and the size correction", "known_error": "As it's run here, 20 levels of single donors were 0.15 eV from measured ones on average, or 50% of their mean depth, and mostly too deep. The tests of the method as it's run here weren't blind: the calculation, and our rules for which values count, were refined after results on those cases had been seen, though nothing was fitted to them. With an earlier build of VASP, no larger supercell and the atoms held, a blind test missed our pass mark on 17 donors, whose depths were 0.19 eV from measured ones on average (79% of the mean depth)."}, "values": {"host_band_gap_eV": 3.08, "stable_charges": [1, -1], "further_charges_may_be_stable": true, "transition_levels": [{"charges": "+1/-1", "above_valence_band_eV": 2.99, "below_conduction_band_eV": 0.09}]}}}, "agreement": "The functionals r²SCAN, HSE06 and DD-RSH-CAM agree that this defect can turn positive (a donor level), but not on whether it can also turn negative (an acceptor level): in r²SCAN and HSE06 it is stable at a charge of +1 and 0; in DD-RSH-CAM at +1 and −1. A level counts here however deep it is, and needn't dope the crystal. Further charges may be stable in each. No level has a value in two of them. Levels that aren't settled in r²SCAN are left out of this comparison, and may differ more. These results aren't independent: the hybrids start from r²SCAN's structures and spins, or from each other's, and try no other charge, and r²SCAN takes HSE06's band edges.", "formation_energy_from_the_elements_in_mid_gap": {"about": "The guest comes from its element at 0 K, and any atom that it replaces returns to its own, so no compound limits their chemical potentials. The Fermi level is in the middle of HSE06's gap, and each method has its own lowest charge there. The elements have r²SCAN's structures and magnetic orders in each method, but for weak moments and moves worth under 0.05 eV, and any change that r²SCAN found in a larger supercell is added in each. Unless it's noted otherwise, the r²SCAN and rev-vdW-DF2 values are VASP's, shifted by our DFT code's difference from it on single points in r²SCAN. The HSE06 value comes from the same code and supercells as its levels, with no dispersion forces. The rev-vdW-DF2 value comes from single points in VASP on r²SCAN's structures and spins, at each charge within 0.5 eV of the lowest in r²SCAN. HSE06's and rev-vdW-DF2's formation energies haven't been checked against measurements.", "r²SCAN": {"program": "VASP, shifted towards our DFT code", "charge": 1, "energy_eV": 0.38}, "HSE06": {"program": "our DFT code", "charge": 1, "energy_eV": 0.36, "by_charge_with_fermi_level_at_valence_band_top_eV": {"+1": -0.85}}, "rev-vdW-DF2": {"program": "VASP, shifted towards our DFT code", "charge": 1, "energy_eV": 0.32}, "agreement": {"on_the_sign": "they agree", "spread_eV": 0.06, "spread_as_percent_of_the_mean_size": 17}}, "explaining_quantities": {"about": "These are for the first supercell, and the charges that came out stable, except those whose energy is only an estimate. Each functional relaxes from the last one's structure, and stops once it's predicted to gain under 8 meV more (16 in r²SCAN, after its first step), so distances may be a few hundredths of an Å off its own minimum, or still the last one's. One k-point can split bonds that should be equal, by as much as 6% for a soft centre in a narrow gap, and so a splitting of that size doesn't show a real distortion. A guest's move off its site may be false too. Orbitals are Kohn–Sham ones at the supercell's one k-point, which misses the band edges, and count from that functional's own valence-band top with no correction for the cell's charge, so they aren't transition levels. The nearest atoms needn't all be bonded.", "host_band_edges_on_r²SCAN's_structure_with_the_mean_potentials_aligned": {"r²SCAN": {"valence_band_top_eV": 0.0, "conduction_band_bottom_eV": 1.86}, "HSE06": {"valence_band_top_eV": -0.34, "conduction_band_bottom_eV": 2.08}}, "host_static_permittivity_in_r²SCAN_principal_values": [9.5, 9.5, 9.5], "r²SCAN": {"moments_and_shares": "within VASP's atomic spheres", "nearest_atoms_of_the_replaced_atom_Å": {"Se": [2.45, 2.45, 2.46, 2.46]}, "by_charge": {"+1": {"nearest_atoms_Å": {"Se": [2.42, 2.43, 2.43, 2.43]}, "guest_off_its_site_Å": 0.01, "largest_move_of_a_host_atom_Å": 0.05, "the_cell's_moment_μB": 0, "highest_filled_orbital": {"eV": -0.14, "percent_on_the_guest": 0}, "lowest_empty_orbital": {"eV": 2.52, "percent_on_the_guest": 26}}, "0": {"is_settled": false, "nearest_atoms_Å": {"Se": [2.56, 2.57, 2.57, 2.57]}, "guest_off_its_site_Å": 0.11, "largest_move_of_a_host_atom_Å": 0.18, "percent_of_the_trapped_carrier_on_the_guest": 36}}}, "HSE06": {"moments_and_shares": "Hirshfeld's and Voronoi's, in our DFT code", "nearest_atoms_of_the_replaced_atom_Å": {"Se": [2.45, 2.45, 2.46, 2.46]}, "by_charge": {"+1": {"no_atom_moved_in_this_functional": true, "nearest_atoms_Å": {"Se": [2.42, 2.43, 2.43, 2.43]}, "guest_off_its_site_Å": 0.01, "largest_move_of_a_host_atom_Å": 0.05, "the_cell's_moment_μB": 0, "highest_filled_orbital": {"eV": -0.17, "percent_on_the_guest": 0}, "lowest_empty_orbital": {"eV": 3.17, "percent_on_the_guest": 18}}}}, "DD-RSH-CAM": {"moments_and_shares": "Hirshfeld's and Voronoi's, in our DFT code", "nearest_atoms_of_the_replaced_atom_Å": {"Se": [2.45, 2.45, 2.46, 2.46]}, "by_charge": {"+1": {"no_atom_moved_in_this_functional": true, "nearest_atoms_Å": {"Se": [2.42, 2.43, 2.43, 2.43]}, "guest_off_its_site_Å": 0.01, "largest_move_of_a_host_atom_Å": 0.05, "the_cell's_moment_μB": 0, "highest_filled_orbital": {"eV": -0.18, "percent_on_the_guest": 0}, "lowest_empty_orbital": {"eV": 3.79, "percent_on_the_guest": 19}}, "-1": {"nearest_atoms_Å": {"Se": [2.59, 2.59, 2.59], "Zn": [2.91, 2.92, 2.93]}, "guest_off_its_site_Å": 1.59, "largest_move_of_a_host_atom_Å": 0.38, "the_cell's_moment_μB": 0, "highest_filled_orbital": {"eV": 1.64, "percent_on_the_guest": 33}, "lowest_empty_orbital": {"eV": 4.26, "percent_on_the_guest": 2}}}}}, "structure": {"host": {"relaxed_in": "r²SCAN", "relaxed_by": "our DFT code", "cell": {"a": 5.667}, "sites": [["Zn", "4a", 0, 0, 0], ["Se", "4c", 0.25, 0.25, 0.25]], "starting_structure": "a measured one from the Crystallography Open Database"}, "defect_in_r²SCAN": {"supercell_vectors_Å": [[-8.5, 0.0, 8.5], [0.0, 8.5, 8.5], [-8.5, 8.5, 0.0]], "the_16_nearest_atoms_from_the_guest_by_charge_Å": {"+1": [["Se", -1.41, 1.39, -1.4], ["Se", 1.41, 1.39, 1.41], ["Se", -1.39, -1.42, 1.4], ["Se", 1.4, -1.42, -1.39], ["Zn", -2.85, 0.03, 2.85], ["Zn", 0.03, 2.85, -2.85], ["Zn", -0.04, -2.86, -2.85], ["Zn", 2.85, 0.03, -2.85], ["Zn", -2.85, -2.86, -0.03], ["Zn", 2.85, -2.86, 0.04], ["Zn", 2.86, 2.85, -0.03], ["Zn", 2.85, -0.04, 2.85], ["Zn", -2.86, 2.85, 0.04], ["Zn", -0.03, 2.85, 2.86], ["Zn", -2.86, -0.04, -2.85], ["Zn", 0.04, -2.86, 2.85]], "0, not settled": [["Se", 1.43, 1.58, 1.43], ["Se", -1.45, 1.54, -1.45], ["Se", 1.5, -1.4, -1.56], ["Se", -1.56, -1.4, 1.5], ["Zn", -0.04, -2.75, 2.83], ["Zn", 2.84, -2.75, -0.04], ["Zn", 2.81, 0.1, 2.81], ["Zn", -0.02, -2.75, -2.89], ["Zn", -2.89, -2.76, -0.02], ["Zn", -2.85, 0.1, -2.86], ["Zn", -2.9, 0.11, 2.85], ["Zn", 2.85, 0.11, -2.9], ["Zn", -0.04, 2.95, 2.82], ["Zn", 2.82, 2.95, -0.04], ["Zn", -0.01, 2.93, -2.86], ["Zn", -2.86, 2.93, -0.01]]}}}, "notes": {"on all the methods": ["Charges from +1 to −1 were calculated, in a supercell of 54 atoms whose images lie 12.0 Å apart. There, at one mean-value k-point, away from Γ, VASP relaxed 26 defect structures with PBEsol, and then, with r²SCAN, the best at each charge that the defect held. A relaxation stops, often at its first step in the second functional, once it is predicted to gain under 4 meV more in the first or 8 meV in the second (16 after its first step), and that gain is counted. One that runs out of steps may have up to 50 meV left. The size correction (after Kumagai and Oba) uses a static permittivity of 9.5. Of the structures in PBEsol, 12 began from random distortions, at charges of +1, 0 and −1. Where PBEsol left other forms near the best there, the lowest few were relaxed in r²SCAN too. Last, two in PBEsol began from the best structure of a nearby charge. That stage found no clearly lower state that is counted.", "Only the nearest neighbours are listed, so longer bonds may be left out.", "Every value leaves out spin–orbit coupling, which in r²SCAN narrows the host's gap by 0.12 eV (7%).", "The host was relaxed with its symmetry kept. On a coarser k-mesh that both codes took, VASP's gap with the supercell's PAW files differs from our DFT code's in HSE06 by −0.020 eV (−0.8%), and in DD-RSH-CAM by −0.033 eV (−1.1%).", "DD-RSH-CAM's share of exact exchange comes from the electronic permittivity in r²SCAN, and wasn't made self-consistent. Fitted to the screening in the random-phase approximation on r²SCAN's bands, its inverse range is 1.23 Å⁻¹.", "The search can still miss a lower structure. In 91 settled defects of a random sample, twelve further random starting structures at each charge that they held lowered the least energy at some Fermi level by over 0.1 eV in 11, in r²SCAN's first supercell. The median of those falls was 0.4 eV (17% of the gap), and the largest 1.9 eV. Counting unstable charges too, 27 of 424 states fell by over 0.1 eV. This record's values include no such further random structures.", "To scale any error here, 0.1 eV is 4.1% of this crystal's gap in HSE06. The tests and other runs of ours that the methods' notes cite mostly used earlier builds of the programs."], "on r²SCAN": ["Aligned by the mean electrostatic potential, HSE06's valence-band top lies 0.34 eV below r²SCAN's, and its conduction-band bottom 0.22 eV above r²SCAN's, whose gap is 1.86 eV with the supercell's settings. Unless it is said below, a deep level stays put while those edges move, so its depth changes by that edge's shift.", "With r²SCAN, VASP also relaxed the states that are stable or nearly so in a larger supercell, of 128 atoms whose images lie 16.0 Å apart, and corrected them likewise. That changed their energies by −0.01 eV at +1, −0.02 eV at 0, 0.00 eV at 0 with the electron trapped and 0.00 eV at −1. The results include those changes, while the structures are the first cell's. Any other charge takes the change of the nearest one that was repeated without a trapped carrier. Counting from the valence-band top, the first cell alone gave (+1/0) at 2.30 eV. Not all of that is settled.", "It isn't known whether the defect can turn negative.", "At a charge of +1, it has 4 Se at 2.43 Å, where Zn had 4 Se at 2.45 Å. At a charge of 0 the defect has the localised electron. 36% of its orbital is on one Ga, with 46% in all on four Se nearby. The Ga's 4 bonds to Se, of 2.43 Å, lengthen by 0.14 Å.", "At a charge of −1 it or the atoms near it can rearrange, but the best such structure that was found misses being stable by 0.22 eV where it comes nearest: it has 3 Se at 2.62 Å and 3 Zn at 2.89 to 2.92 Å, where Zn had 4 Se at 2.45 Å (of which 1 Se is now 3.75 Å away), and lies 1.6 Å off the site.", "These further numbers aren't settled. The distortion that traps the electron costs 0.54 eV, so that its light would peak at 1.78 eV.", "At a charge of 0 the electron is loosely trapped. In our tests such ones came out up to 1.1 eV deeper than in HSE06, so that charge's energy and levels aren't settled.", "These numbers aren't settled, and are only for information. With the Fermi level at the valence-band top, the formation energy came out at 1.17 eV at a charge of 0. A localised carrier's energy is from an orbital of the distorted cell without it, and moves with its band edge from r²SCAN to HSE06. Counted from the valence-band top, the runs put the level (+1/0) at 2.31 eV.", "With the Fermi level less than 1.15 eV above the valence-band top its energy is below zero, so it would form until it had pushed the Fermi level back.", "HSE06 often makes so wide a gap too narrow, by a few tenths of an eV or, in the widest, by over 2 eV, so levels may lie further from one edge or both than is given, and one just inside the true gap may be missed. The edges' error also passes into the formation energies of charged states, and of those with a shallow or localised carrier.", "The chemical potentials rest on energies at 0 K in r²SCAN, by our DFT code, of the elements, the host and any competing phases, each relaxed within its symmetry and searched for lower magnetic states in small cells. Those phases were picked from lists of known and predicted crystals by earlier calculations and learned potentials' estimates, so one may have been missed. Unmeasured cells that seem to be only the host with a little of the guest weren't counted.", "The formation energy depends only on the difference between the two chemical potentials, and other pairs may give the same."], "on HSE06": ["Our DFT code then relaxed the perfect cell and four of the defect's structures in HSE06, on the same lattice. The perfect cell's atoms hardly moved. The valence-band top is the perfect cell's highest level, moved by HSE06's step from its k-point to the true top, and the gap of 2.4 eV is HSE06's by our DFT code.", "At each structure's end our DFT code searched for a lower electronic state, with the net spin free. The atoms were held in that search, so it can miss a state that is lower only once they have moved. For the states that count it found none more than 0.03 eV lower.", "With r²SCAN, VASP also relaxed the states that are stable or nearly so in a larger supercell, of 128 atoms whose images lie 16.0 Å apart, and corrected them likewise. That changed their energies by −0.01 eV at +1, 0.00 eV at 0 and 0.00 eV at −1. HSE06 wasn't run in that cell, and its energies at those charges are given the same changes. Any other charge takes the change of the nearest one that was repeated without a trapped carrier. Where its own electron is spread and not trapped, that state takes the change of the one without it.", "As the Fermi level rises through the gap, the defect's charge goes from +1 to 0. (+1/0) is shallow: no deeper state of its electron was found, and a hydrogen-like model with a calculated band mass of 0.14 free-electron masses binds it by roughly 0.021 eV. No negative state was found to be stable in the gap (but no starting structure put a second electron into the first one's distortion).", "Counting from the valence-band top, the study from r²SCAN's energies, in the same gap, has (+1/0) at 2.31 eV. That study's energy at a charge of 0 isn't plain r²SCAN's, whose self-interaction tends to spread a carrier. The trapped electron's energy is taken from its orbital, as calculated in the same structure without that carrier. Not all of that study's levels are settled.", "At a charge of +1, it has 4 Se at 2.43 Å, where Zn had 4 Se at 2.45 Å.", "At a charge of −1 it can rearrange, but the best such structure that was found misses being stable by 0.32 eV where it comes nearest: it has 3 Se at 2.61 Å and 3 Zn at 2.92 Å, where Zn had 4 Se at 2.45 Å (of which 1 Se is now 3.74 Å away), and lies 1.6 Å off the site.", "The defect's own relaxation in HSE06 gained 0.00 eV at +1, 0.01 eV at 0 and 0.01 eV at −1.", "A shallow level's depth isn't the hybrid's own, since the model takes the mass and permittivity that the study in r²SCAN used. HSE06 often makes so wide a gap too narrow, by a few tenths of an eV or, in the widest, by over 2 eV, so levels may lie further from one edge or both than is given, and one just inside the true gap may be missed."], "on DD-RSH-CAM": ["Our DFT code then relaxed the perfect cell and four of the defect's structures in DD-RSH-CAM, on the same lattice. The perfect cell's atoms hardly moved. The valence-band top is the perfect cell's highest level, moved by DD-RSH-CAM's step from its k-point to the true top, and the gap of 3.1 eV is DD-RSH-CAM's by our DFT code. DD-RSH-CAM's share of exact exchange falls from 100% at short range to 16% at long range, which is the inverse of the crystal's electronic permittivity, and is half way between at 0.4 Å.", "At each structure's end our DFT code searched for a lower electronic state, with the net spin free. The atoms were held in that search, so it can miss a state that is lower only once they have moved. For the states that count it found none more than 0.03 eV lower.", "With r²SCAN, VASP also relaxed the states that are stable or nearly so in a larger supercell, of 128 atoms whose images lie 16.0 Å apart, and corrected them likewise. That changed their energies by −0.01 eV at +1, 0.00 eV at 0 and 0.00 eV at −1. DD-RSH-CAM wasn't run in that cell, and its energies at those charges are given the same changes. Any other charge takes the change of the nearest one that was repeated without a trapped carrier. Where its own electron is spread and not trapped, that state takes the change of the one without it.", "As the Fermi level rises through the gap, the defect's charge goes from +1 to −1. (+1/−1) lies 2.99 eV above the valence-band top and 0.09 eV below the conduction-band bottom. It takes more than one electron at once, but there the charge 0 lies 0.07 eV higher by a hydrogen-like estimate, so near that a negative U isn't shown.", "Counting from the valence-band top, the study from r²SCAN's energies, in HSE06's gap of 2.4 eV, has (+1/0) at 2.31 eV. That puts (+1/0) 0.11 eV below HSE06's conduction-band bottom. That study's energy at a charge of 0 isn't plain r²SCAN's, whose self-interaction tends to spread a carrier. The trapped electron's energy is taken from its orbital, as calculated in the same structure without that carrier. Not all of that study's levels are settled.", "At a charge of +1, it has 4 Se at 2.43 Å, where Zn had 4 Se at 2.45 Å. At a charge of −1, it has 3 Se at 2.59 Å and 3 Zn at 2.92 Å, where Zn had 4 Se at 2.45 Å (of which 1 Se is now 3.66 Å away), and lies 1.6 Å off the site.", "The defect's own relaxation in DD-RSH-CAM gained 0.00 eV at +1, 0.02 eV at 0 and 0.01 eV at −1.", "No starting structure put a second electron into the first one's distortion, so a state with two may lie lower than any here, which would deepen its level or add one.", "A charge of 0 came out stable in r²SCAN, and here its energy is only an estimate, so the level that skips it may be false.", "The level (+1/−1) lies so near the conduction-band bottom that the charge −1 may not be stable."]}, "run_times": ["HSE06 single point, with a search for lower states, in our DFT code (54 atoms): 165 s on 8 vCPUs (AMD EPYC).", "HSE06 relaxation, with a search for lower states, in our DFT code, 5 runs (54 atoms): 67 to 274 s each on 8 vCPUs (AMD EPYC, Intel Xeon).", "HSE06 band edges of the host in our DFT code (2 atoms): 4 s on 16 vCPUs (AMD EPYC).", "DD-RSH-CAM single point, with a search for lower states, in our DFT code (54 atoms): 207 s on 8 vCPUs (AMD EPYC).", "DD-RSH-CAM relaxation, with a search for lower states, in our DFT code, 5 runs (54 atoms): 143 to 376 s each on 8 vCPUs (AMD EPYC).", "DD-RSH-CAM band edges of the host in our DFT code (2 atoms): 8 s on 16 vCPUs (AMD EPYC).", "HSE06 single point of a reference in our DFT code, 2 runs (2 to 4 atoms): 15 to 23 s each on 8 vCPUs (AMD EPYC).", "r²SCAN single point, with a search for lower states, in our DFT code, 3 runs (54 atoms): 32 to 35 s each on 8 vCPUs (AMD EPYC).", "r²SCAN single point of a reference in our DFT code, 2 runs (2 to 4 atoms): 4 s each on 8 vCPUs (AMD EPYC)."]}